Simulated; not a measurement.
{"series": "Al(CH3)3* → Al(CH3)2* + CH3* on Al₃Sc(111)", "what_changes": "the layer that covers the face", "about": "These values are gathered from the members' own records, and the series may have further members that aren't given here. A pair of members is compared in the methods that have both. The methods disagree on it if two put it in opposite orders, each by more than any stated margin, and it's otherwise too close to tell if one is within that margin. Signs are counted likewise. A percentage is null where the mean size is within the margin. Agreement between methods doesn't show that they're right.", "quantities": [{"quantity": "the top above the free molecule, in eV", "methods_and_checks": ["Plane-wave PAW DFT. rev-vdW-DF2 made the structures and vibrations, from starts that learned potentials proposed, and r²SCAN+rVV10, optB88-vdW and RPBE are single points on those structures. optB88-vdW is close kin to rev-vdW-DF2, so their agreement shows little. RPBE has no dispersion, so it binds large fragments too weakly, to the slab and to each other. A star marks what is adsorbed. Energies are electronic, with no zero-point energy unless they say so. PET-MAD ran with D3 dispersion. A covered cell keeps its whole layer, and no barrier to getting through that is counted. Against 15 barriers of small molecules on Ru, Rh, Ir and NiAl, derived from measurements (three are those of functionals that match molecular beams, one of them RPBE), the mean absolute error was 0.41 eV (46% of the mean size) in rev-vdW-DF2, 0.50 (55%) in r²SCAN+rVV10, 0.35 (39%) in optB88-vdW and 0.16 (18%) in RPBE. On average rev-vdW-DF2 put the 7 from the gas 0.56 eV (77%) too low, the 5 splittings on the surface 0.29 eV (31%) too low and the 3 recombinations 0.28 eV (22%) too high. In rev-vdW-DF2, 29 differences between them of over 0.2 eV (0.87 on average) were 58% off, and 86% had the right sign. So rev-vdW-DF2 missed our pass mark (0.2 eV and 25%, with differences under 50% off and 85% right in sign). RPBE met it. Trends between faces are barely tested. No measured case had a halogen, a precursor or a large ligand, or was on Mo or a silicide. That check is of clean faces. Among spectators only two values were checked, water's binding among O on Ru and CO's barrier to burning among O on Rh (with 0.44 of a layer, against the measured 0.5), and the mean absolute error was 0.18 eV (20% of the mean size) in rev-vdW-DF2, 0.33 (37%) in r²SCAN+rVV10, 0.18 (21%) in optB88-vdW and 0.27 (30%) in RPBE. These are too few for a pass."], "members": [{"member": "none", "rev-vdW-DF2": -0.86, "r²SCAN+rVV10": -0.99, "optB88-vdW": -0.86, "RPBE": 0.1}, {"member": "(MeCp)*, 5 in the cell, or 2.5 a nm² (MeCp is methylcyclopentadienyl, C6H7)", "note": "Its own record lists doubts. ", "rev-vdW-DF2": -0.17, "r²SCAN+rVV10": -0.3, "optB88-vdW": -0.24, "RPBE": 1.53}, {"member": "Me-amd*, 5 in the cell, or 2.5 a nm² (Me-amd is N,N'-dimethylacetamidinate, C4H9N2)", "note": "Its own record lists doubts. ", "rev-vdW-DF2": -0.32, "r²SCAN+rVV10": -0.29, "optB88-vdW": -0.53, "RPBE": 0.75}, {"member": "acac*, 5 in the cell, or 2.5 a nm² (acac is acetylacetonate, C5H7O2)", "note": "Its own record lists doubts. ", "rev-vdW-DF2": -0.29, "r²SCAN+rVV10": -0.31, "optB88-vdW": -0.37, "RPBE": 1.04}, {"member": "(Cp)*, 6 in the cell, or 3.0 a nm² (Cp is cyclopentadienyl, C5H5)", "note": "Its own record lists doubts.", "rev-vdW-DF2": 0.13, "r²SCAN+rVV10": 0.03, "optB88-vdW": 0.06, "RPBE": 1.69}, {"member": "N(CH3)2*, 5 in the cell, or 4.3 a nm²", "note": "Its own record lists doubts. ", "rev-vdW-DF2": 0.36, "r²SCAN+rVV10": 0.28, "optB88-vdW": 0.26, "RPBE": 2.12}, {"member": "I*, 6 in the cell, or 5.2 a nm²", "note": "Its own record lists doubts. ", "rev-vdW-DF2": -0.08, "r²SCAN+rVV10": -0.11, "optB88-vdW": -0.11, "RPBE": 1.54}, {"member": "Br*, 9 in the cell, or 7.7 a nm²", "rev-vdW-DF2": 1.22, "r²SCAN+rVV10": 1.09, "optB88-vdW": 1.21, "RPBE": 3.03}, {"member": "CH3*, 10 in the cell, or 8.6 a nm²", "note": "Its own record lists doubts.", "r²SCAN+rVV10": 1.32, "optB88-vdW": 1.36, "RPBE": 3.02}, {"member": "Cl*, 10 in the cell, or 8.6 a nm²", "note": "Its own record lists doubts.", "rev-vdW-DF2": 0.56, "r²SCAN+rVV10": 0.49, "optB88-vdW": 0.5, "RPBE": 2.16}, {"member": "Sc*, 12 in the cell, or 10.3 a nm²", "note": "Its own record lists doubts.", "rev-vdW-DF2": -2.07, "r²SCAN+rVV10": -2.25, "optB88-vdW": -2.08, "RPBE": -1.01}, {"member": "Al*, 19 in the cell, or 16.4 a nm²", "note": "On the lowest proposed path DFT couldn't converge this step's saddle, so the barrier is only an estimate, which may be too high or too low. Its own record lists doubts.", "rev-vdW-DF2": -1.13, "r²SCAN+rVV10": -1.1, "optB88-vdW": -1.24, "RPBE": -0.52}]}]}